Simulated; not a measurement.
{"formula": "Sr3Ta4O12F2", "space_group": "R-3m", "property": "electric field gradients and quadrupole couplings", "method": {"name": "r²SCAN", "program": "dft", "known_error": "In our tests on 74 crystals, 83 quadrupole couplings of various elements lay typically 10% from the measured ones, and within 25% four times in five, though small ones can be far off."}, "notes": ["The gradients are for atoms at rest. Vzz is the tensor's principal value of largest size. A coupling is the size of eQVzz/h, for the isotope's tabulated quadrupole moment Q (Stone, IAEA, INDC(NDS)-0833, 2021). A site's number counts its element's sites in the structure's order.", "Spin–orbit coupling is left out, which can move the gradients at and beside Ta. In our tests it moved some heavy elements' by next to nothing, and Bi's in Bi₂Se₃ by over half.", "The remaining notes are on the crystal's structure and ground state.", "In a wide-gap oxide of Ti, V, Nb, Ta, Mo or W, the gap in r²SCAN is typically 0 to 15% below the measured edge of absorption, by our tests."], "structure": {"cell": {"a": 7.529, "c": 18.01}, "sites": [["Sr", "9d", 0.5, 0, 0.5], ["Ta", "3b", 0, 0, 0.5], ["Ta", "9e", 0.5, 0, 0], ["O", "18h", 0.121, 0.879, 0.6892], ["O", "18h", 0.1277, 0.8723, 0.4404], ["F", "6c", 0, 0, 0.1238]], "relaxed_in": "r²SCAN", "starting_structure": "a calculated one from the Materials Project"}, "values": {"sites": {"Sr": {"Vzz_1e21_V_per_m2": -8.74, "asymmetry": 0.32, "isotope": "87Sr", "quadrupole_coupling_size_MHz": 64.4, "highest_NQR_line_MHz": 10.6}, "Ta1": {"Vzz_1e21_V_per_m2": 13.0, "asymmetry": 0.0, "isotope": "181Ta", "quadrupole_coupling_size_MHz": 997, "highest_NQR_line_MHz": 214}, "Ta2": {"Vzz_1e21_V_per_m2": -12.4, "asymmetry": 0.37, "isotope": "181Ta", "quadrupole_coupling_size_MHz": 948, "highest_NQR_line_MHz": 200}, "O1": {"Vzz_1e21_V_per_m2": -2.27, "asymmetry": 0.45, "Vzz_axis": "at 77° to its shortest bond (to Ta)", "isotope": "17O", "quadrupole_coupling_size_MHz": 1.41, "highest_NQR_line_MHz": 0.408}, "O2": {"Vzz_1e21_V_per_m2": 1.06, "asymmetry": 0.61, "Vzz_axis": "at 19° to its shortest bond (to Ta)", "isotope": "17O", "quadrupole_coupling_size_MHz": 0.655, "highest_NQR_line_MHz": 0.185}, "F": {"Vzz_1e21_V_per_m2": -0.2, "asymmetry": 0.0}}}, "ground_state": {"method": "r²SCAN", "program": "dft", "energy_above_hull_meV_per_atom": 23, "magnetic_order": "none"}, "notes_on_the_results": {"notes": ["By Löwdin's projections, O1's p orbital along the axis of Vzz holds 1.69 electrons, and the two across it 1.64 each on average; O2's p orbital along the axis of Vzz holds 1.63 electrons, and the two across it 1.67 each on average. These counts move charge from anions to cations, so they compare only between sites with like neighbours, and to about 0.03 electron. In our tests an imbalance of under 0.2 electron followed the gradient poorly."]}, "run_times": {"this_property": ["r²SCAN single point with electric field gradients (21 atoms, 5×5×5 k-mesh): 19 s on 4 vCPUs (AMD EPYC).", "r²SCAN single point (21 atoms, 5×5×5 k-mesh): 21 s on 4 vCPUs (AMD EPYC).", "Together these used 2.7 vCPU-minutes."]}}